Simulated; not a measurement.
{"formula": "Sc2Cu", "space_group": "Pnma", "property": "orbital make-up of the electronic states", "method": {"name": "r²SCAN, with Löwdin's projections of the states", "program": "our DFT code", "known_error": "In our tests on 61 crystals, our DFT code and VASP agreed within 0.05 eV on a centre and 1 point on a share nine times in ten, but another choice of orbitals often changes a share by 10 to 60% of itself, and typically moves a centre by 0.1 eV, or by 0.3 for an early metal's d and 0.7 for a metal's p."}, "notes": ["Our DFT code projects the states on free atoms' orbitals, made orthogonal by Löwdin's method, and our own script averages over energy, so counts and shares are approximate.", "A shell's centre is the mean energy of the middle 80% of its filled states, over all its element's atoms, and its marks are the means around their 10% and 90% points. Its count includes its share of the bonds, so a formally empty shell has one too.", "Energies are from the Fermi level, and states are counted down to −12 eV, or −17 for Sc 3d. A shell may have gaps between its marks, so its centre is a mean and needn't be a level. Weight in a distant band can pull a mark far out, and the centre too.", "Densities of states are of both spins, and are converged to about 5%, except beside narrow peaks and in dips. Those at the Fermi level are averaged over about 0.1 eV, so beside a steep edge they take in its tail.", "The rest of the states lies in shells that aren't named, such as most elements' outer s, or in no orbital, as between the atoms. Most metals' empty p shells aren't projected on, so their neighbours' counts and shares take in part of that weight.", "The d shell of Sc is wide enough to take in part of the neighbours' states, so its weight in the filled states and at the Fermi level can be too high."], "values": {"filled_shells": {"Sc 3d": {"electrons_per_atom": 1.9, "centre_eV": -1.28, "lower_mark_eV": -3.6, "upper_mark_eV": -0.2}, "Cu 3d": {"electrons_per_atom": 9.6, "centre_eV": -3.43, "lower_mark_eV": -3.7, "upper_mark_eV": -3.2}}, "states_at_the_fermi_level_per_eV_per_atom": 0.64, "mean_states_per_eV_per_atom_in_ranges_from_the_fermi_level": {"−1.5 to 0 eV": 0.8, "−0.3 to 0 eV": 0.99, "0 to 0.3 eV": 0.71, "0 to 1.5 eV": 1.1}, "shares_at_the_fermi_level_percent": {"Sc 3d": 76, "Cu 3d": 3, "the rest": 21}, "states_at_the_fermi_level_per_eV_per_atom_of_its_element": {"Sc 3d": 0.72, "Cu 3d": 0.061}}, "structure": {"cell": {"a": 6.339, "b": 4.589, "c": 8.068}, "sites": [["Sc", "4c", 0.0174, 0.25, 0.1808], ["Sc", "4c", 0.1475, 0.25, 0.5825], ["Cu", "4c", 0.2401, 0.25, 0.9026]], "relaxed_in": "r²SCAN", "starting_structure": "a calculated one from the Open Quantum Materials Database"}, "ground_state": {"method": "r²SCAN", "program": "our DFT code", "energy_above_hull_meV_per_atom": 0, "magnetic_order": "none"}, "notes_on_the_results": {"notes": ["Within 1.5 eV of the Fermi level the density of states, per eV and atom and averaged over about 0.1 eV, is highest (2.07) at +1.00 eV. Within 1.5 eV of the Fermi level it is lowest (0.36) at +0.50 eV."]}, "run_times": {"this_property": ["Our DFT code, r²SCAN single point with density of states (12 atoms, 240 k-points, 1,232-point k-mesh for the density of states): 33 s on 16 vCPUs (AMD EPYC)."]}}